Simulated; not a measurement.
{"formula": "Fe8As", "space_group": "I4/mmm", "property": "magnetic ground state among collinear orders", "method": {"name": "r²SCAN", "program": "dft", "known_error": "On metals of V to Ni other than oxides and halides in our tests, it told rightly whether a magnet has a net moment or is an antiferromagnet in 82 of 96, made strong magnets' net moments 14% too large on average, and gave moments to 13 of 22 that have no magnetic order. Its competing phases and elements may have used any of our builds. Put on one zero, their energies agreed within 0.13 meV per atom in nine of ten, but about one magnetic run in fifty ended in another state."}, "notes": ["The moments are spins alone, and a site's is that within a sphere whose radius is about 0.4 of its atom's shortest bond.", "A label such as Fe1 counts that element's sites, in the structure's order.", "Moments that are too large can reverse the polarisation's sign, as they do in iron.", "r²SCAN puts the magnetic metals Cr, Fe and Co too low in energy beside many of their compounds, so one that has been made can seem unstable, most of all where that element is among its competing phases.", "In our tests r²SCAN made most magnetic metals' net moments too large, a few by over half. A weak moment can be several times too large, and even a large one may not be real."], "caution": "Some of these results are doubtful; see the notes after them.", "structure": {"cell": {"a": 7.41, "c": 3.99}, "sites": [["Fe", "8h", 0.3345, 0.3345, 0], ["Fe", "8i", 0.332, 0, 0], ["As", "2a", 0, 0, 0]], "relaxed_in": "r²SCAN", "starting_structure": "a calculated one from the Alexandria database"}, "values": {"magnetic_order": "ferromagnetic", "kind_of_order_is_decided_in_this_method": true, "net_moment_μB_per_formula_unit": 21.47, "magnetisation_T": 2.28, "site_moments_μB": {"Fe1": 2.76, "Fe2": 2.82, "As": -0.03}, "spin_polarisation_at_fermi_level_percent": -49, "list_of_orders": [{"order": "parallel spins", "energy_meV_per_magnetic_atom": 0}, {"order": "spins opposed in none of the Fe1–Fe1 pairs at 2.46 Å, none of the Fe1–Fe2 pairs at 2.48 Å, half at 2.64 Å and half of the Fe1–Fe1 pairs at 2.67 Å", "energy_meV_per_magnetic_atom": 86}, {"order": "spins opposed in all of the Fe1–Fe1 pairs at 2.46 Å, half of the Fe1–Fe2 pairs at 2.48 Å, half at 2.64 Å and all of the Fe1–Fe1 pairs at 2.67 Å", "energy_meV_per_magnetic_atom": 224}]}, "ground_state": {"method": "r²SCAN", "program": "dft", "energy_above_hull_meV_per_atom": 84}, "notes_on_the_results": {"notes": ["By their coarse meshes of k-points, the list's energies can be several meV off.", "The polarisation is averaged over about 0.1 eV, and is negative since it favours the minority spin.", "This is the lowest state found from 12 collinear starts. The list's distances and energies, per Fe, are from rougher runs with fewer k-points, on the structure relaxed from parallel spins. One opposed order ends in a cell of another shape, which differs from this one by a strain of up to 13%, and lies 142 meV per Fe above this state. That isn't a coupling of the spins. An order that turns over less often, as with two layers up and two down, or unevenly, as with one spin in four, lies closer to parallel spins, at +81 meV per Fe with the full k-points, but isn't counted as the best other state. The list leaves out further states, from +235 up."]}}